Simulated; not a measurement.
{"formula": "C8H8Cl2CoN2S2", "space_group": "C2/c", "property": "orbital make-up of the electronic states", "method": {"name": "r²SCAN+rVV10, with Löwdin's projections of the states", "program": "our DFT code", "known_error": "In our tests on 61 crystals, our DFT code and VASP agreed within 0.05 eV on a centre and 1 point on a share nine times in ten, but another choice of orbitals often changes a share by 10 to 60% of itself, and typically moves a centre by 0.1 eV, or by 0.3 for an early metal's d and 0.7 for a metal's p."}, "notes": ["Our DFT code projects the states on free atoms' orbitals, made orthogonal by Löwdin's method, and our own script averages over energy, so counts and shares are approximate.", "A shell's centre is the mean energy of the middle 80% of its filled states, over all its element's atoms, and its marks are the means around their 10% and 90% points. Its count includes its share of the bonds, so a formally empty shell has one too.", "Energies are from the valence-band top, and states are counted down to −12 eV. A shell may have gaps between its marks, so its centre is a mean and needn't be a level. Weight in a distant band can pull a mark far out, and the centre too.", "The shares of the highest filled and the lowest empty state are means over any states that are degenerate with them. Those within 0.3 eV can differ, since a flatter band nearby can outweigh that state.", "The rest of the states lies in shells that aren't named, such as most elements' outer s, or in no orbital, as between the atoms. Most metals' empty p shells aren't projected on, so their neighbours' counts and shares take in part of that weight.", "The remaining notes are on the crystal's structure and ground state.", "Without a U, the gap in r²SCAN+rVV10 of a compound with moments on an open d shell can be several times too narrow.", "r²SCAN+rVV10 can choose the wrong magnetic order, or give one to a crystal that really has none."], "caution": "Some of these results are doubtful; see the notes after them.", "structure": {"cell": {"a": 10.34, "b": 15.389, "c": 7.285, "beta": 102.85}, "sites": [["N", "8f", 0.2458, 0.1592, 0.1316], ["H", "4e", 0, 0.3266, 0.25], ["H", "4e", 0, 0.6482, 0.25], ["H", "8f", 0.1572, 0.1892, 0.0828], ["H", "8f", 0.2004, 0.4063, 0.41], ["H", "8f", 0.1906, 0.3122, 0.7577], ["Co", "4e", 0, 0.8744, 0.25], ["C", "4e", 0, 0.3969, 0.25], ["C", "4e", 0, 0.5778, 0.25], ["C", "8f", 0.1123, 0.4417, 0.3409], ["C", "8f", 0.1142, 0.4674, 0.838], ["C", "8f", 0.2369, 0.4206, 0.9246], ["S", "8f", 0.1487, 0.0284, 0.907], ["Cl", "8f", 0.0762, 0.2123, 0.5499]], "relaxed_in": "r²SCAN+rVV10", "starting_structure": "a measured one from the Crystallography Open Database"}, "values": {"filled_shells": {"N 2p": {"electrons_per_atom": 3.9, "centre_eV": -6.83, "lower_mark_eV": -10.3, "upper_mark_eV": -1.9}, "H 1s": {"electrons_per_atom": 0.6, "centre_eV": -7.22, "lower_mark_eV": -10.4, "upper_mark_eV": -4.0}, "Co 3d": {"electrons_per_atom": 7.4, "centre_eV": -2.24, "lower_mark_eV": -4.4, "upper_mark_eV": -0.3}, "C 2p": {"electrons_per_atom": 2.6, "centre_eV": -5.53, "lower_mark_eV": -9.8, "upper_mark_eV": -1.9}, "S 3p": {"electrons_per_atom": 4.3, "centre_eV": -2.66, "lower_mark_eV": -6.3, "upper_mark_eV": -0.7}, "Cl 3p": {"electrons_per_atom": 5.6, "centre_eV": -2.77, "lower_mark_eV": -4.2, "upper_mark_eV": -1.4}}, "shares_within_0.3_eV_of_the_valence_band_top_percent": {"Co 3d": 64, "S 3p": 15, "Cl 3p": 8, "C 2p": 6, "N 2p": 5, "the rest": 1}, "shares_within_0.3_eV_of_the_conduction_band_bottom_percent": {"Co 3d": 48, "C 2p": 28, "N 2p": 10, "Cl 3p": 7, "S 3p": 2, "the rest": 6}, "shares_of_the_highest_filled_state_percent": {"Co 3d": 57, "S 3p": 22, "C 2p": 9, "Cl 3p": 6, "N 2p": 4, "the rest": 1}, "shares_of_the_lowest_empty_state_percent": {"Co 3d": 50, "C 2p": 26, "N 2p": 8, "Cl 3p": 7, "S 3p": 2, "the rest": 7}, "other_spins_edge_below_the_valence_band_top_eV": 0.39, "other_spins_edge_above_the_conduction_band_bottom_eV": 0.43, "top_and_bottom_have_opposite_spins": false}, "ground_state": {"method": "r²SCAN+rVV10", "program": "our DFT code", "energy_above_hull_meV_per_atom": 228, "magnetic_order": "ferromagnetic", "kind_of_order_is_decided_in_this_method": false}, "notes_on_the_results": {"notes": ["What a shell has below the lowest energy that is counted, as in the 2s bands of N, O and F, is left out, so its count can be short. That limit may run through a band here, so the marks and centres of N 2p and H 1s may depend on it.", "The remaining notes are on the crystal's structure and ground state.", "Its volume ends 5% smaller than in the measured structure from which it began. The calculation leaves out thermal and zero-point expansion.", "The magnetic order is undecided, since the lowest states are too close to rank with confidence.", "The gap depends on the order: in r²SCAN+rVV10 and on the same k-points, another state, with opposed spins and no net moment, has a gap that is 0.05 eV wider."]}, "run_times": {"this_property": ["Our DFT code, r²SCAN+rVV10 single point with density of states (46 atoms, 36 k-points, 392-point k-mesh for the density of states, spin-polarised): 2.8 min on 16 vCPUs (AMD EPYC)."]}}